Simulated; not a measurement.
{"formula": "Y2Pd6P3", "space_group": "P-62m", "property": "optical response and colour of a metal", "method": {"name": "r²SCAN", "program": "dft", "known_error": "In our tests on 21 metals, its reflectance near 633 nm missed the measured one by 4 percentage points in the median, but by 19 to 28 in copper, TiN and AuAl₂, and in an earlier test by 38 in VN."}, "notes": ["The spectrum is that of independent particles, without local fields or spin–orbit coupling. The free electrons' damping isn't calculated, but taken as 0.1 eV. The transitions between bands are smeared by 0.1 eV, and their lifetimes, which would smooth peaks and dips, are left out.", "A reflectance is a flat surface's at normal incidence, and the colour is that of its mirror reflection in daylight. They and ε are means over polarisations. The film is free-standing and has that mean ε, and the sunlight is AM1.5G. The sphere is far smaller than the wavelength, and a value for a range is a mean over photon energy.", "The lowest plasmon is taken as the first energy at which ε₁ rises through zero with an ε₂ under 2, or under 5 if that zero is sharp. The strongest peak of energy loss can lie far higher. Over 8 eV ε₁ often grazes zero, so the plasmon can be many eV wide, and another zero could have counted. Its energy hasn't been tested against measurement."], "structure": {"cell": {"a": 7.238, "c": 4.134}, "sites": [["Y", "2c", "1/3", "2/3", 0], ["Pd", "3f", 0.2157, 0, 0], ["Pd", "3g", 0.6884, 0, 0.5], ["P", "3g", 0.3669, 0, 0.5]], "relaxed_in": "r²SCAN", "starting_structure": "a calculated one from the Alexandria database"}, "values": {"unscreened_plasma_energy_of_free_electrons_eV": 3.16, "least_unscreened_plasma_energy_over_polarisations_eV": 2.92, "polarisation_of_plasmon_and_onset": "along c", "lowest_plasmon_eV": 13.68, "interband_onset_eV": null, "reflectance_percent": {"450 nm": 54, "550 nm": 52, "633 nm": 54, "650 nm": 54}, "permittivity_at_633_nm": {"ε1": -0.49, "ε2": 18}, "interband_ε2": {"0.5 eV": 59, "0.75 eV": 37, "1 eV": 30, "1.25 eV": 33, "1.5 eV": 24, "2 eV": 18, "3 eV": 9.5, "5 eV": 5.5}, "plasmonic_quality_−ε1/ε2_at_633_nm": 0.03, "colour_CIELAB": {"L*": 78, "a*": -1, "b*": 0, "C*": 1}, "sunlight_absorbed_by_an_opaque_piece_percent": 43, "daylight_through_a_10_nm_film_percent": 25, "width_of_hyperbolic_range_eV": 0.0, "absorption_of_a_small_sphere_in_water_um2_per_um3": {"400 to 700 nm": 19, "700 to 1350 nm": 5.5}, "mean_interband_ε2_from_800_to_2500_nm": 34}, "ground_state": {"method": "r²SCAN", "program": "dft", "energy_above_hull_meV_per_atom": 27, "magnetic_order": "none"}, "notes_on_the_results": {"notes": ["The free electrons' plasma energy is 3.16 eV (2.9 across c and 3.6 along c). The plasmon is given for light polarised along c, where the crystal conducts best. That polarisation's ε₁ first rises through zero at 1.47 eV, but with an ε₂ of 12 that is too damped to count as a plasmon. The lowest zero that is sharp, or has little loss, is the plasmon at 13.68 eV.", "For light polarised along c, the ε₂ of the transitions between bands is already over 1 at 0.3 eV, the lowest energy that is looked at, so no onset is given. A clear window, in which it stays under 1 just above the plasmon, is looked for only where the plasmon lies under 5 eV.", "At 633 nm, by axis, ε is −2.7 + 17i across c and 4.0 + 21i along c. Depending on the polarisation, it reflects 55% across c and 52% along c, a contrast of 3 points.", "The absorption of a small sphere of it in water has no strong, clear peak between 0.5 and 5 eV, but rises to 62 μm² per μm³ by 5 eV. The sphere's plasmon needs ε₁ near −3.5 and a small ε₂.", "From 3.09 eV to 3.79 eV, ε₁ is negative for one polarisation and positive for another, and that is the widest of several such stretches. But to count as hyperbolic it has to be larger in size than ε₂ in both, and no such range is 0.05 eV wide. Within that stretch it comes nearest at 3.71 eV, where ε is −1.6 + 7.9i across c and 2.0 + 9.7i along c."]}, "run_times": {"this_property": ["r²SCAN single point with independent-particle optics (11 atoms, 396 k-points, 171 bands, k·p interpolation between the k-points): 2.0 min on 4 vCPUs (AMD EPYC)."]}}